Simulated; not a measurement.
{"series": "On MgF₂(110), one Mg atom takes one CH₃ after another", "what_changes": "their number", "about": "These values are gathered from the members' own records, and the series may have further members that aren't given here. A pair of members is compared in the methods that have both. The methods disagree on it if two put it in opposite orders, each by more than any stated margin, and it's otherwise too close to tell if one is within that margin. Signs are counted likewise. A percentage is null where the mean size is within the margin. Agreement between methods doesn't show that they're right.", "quantities": [{"quantity": "the energy to take up the last ligand from its acid, in eV", "methods_and_checks": ["A model of a step in thermal atomic layer etching. Materials and reagents are varied systematically, so this pair needn't be a known or workable etch. Each value is the energy of its equation's right side less the left, so a large positive one is a very unfavourable step. What isn't in square brackets is a gas. Each gas is the one written molecule, though some would condense or form dimers, as those of Al and Ga do strongly. Plane-wave PAW DFT, with no zero-point terms. Learned potentials proposed the structures, r²SCAN+rVV10 converged them, and any other method is a single point on those. RPBE has no dispersion term, so can put a state that dispersion binds, as it does a large adsorbed molecule, far too high. This sort missed our check against the temperatures at which chlorosilanes and TiCl₄ begin to etch fluoride powders, which tests only an order. Over 17 cases, the energy of an atom's whole removal from one flat face in r²SCAN+rVV10 put 28 of 38 like pairs (74%) in the measured order, where the mark was 75% and chance gives 50%. Those cases rest on seven slabs, and no other ligand or sort of surface was tested. With two or more ligands on the atom, one search alone can miss a far lower form. "], "members": [{"member": "1", "note": "[surface] + CH₄ → [Mg with 1 CH₃] + HF. By DFT, the surface with 1 CH₃ on its Mg atom and 1 F fewer is metastable by about 0.5 eV.", "r²SCAN+rVV10": 3.58, "HSE06-D3(BJ)": 3.41, "rev-vdW-DF2": 3.47, "RPBE": 3.57, "ωB97M-V": 3.5}, {"member": "2", "note": "[Mg with 1 CH₃] + CH₄ → [Mg with 2 CH₃] + HF. With 2 CH₃, a form with a ligand on a neighbouring atom may lie lower. By DFT, the surface with 1 CH₃ on its Mg atom and 1 F fewer is metastable by about 0.5 eV.", "r²SCAN+rVV10": 3.64, "HSE06-D3(BJ)": 3.52, "rev-vdW-DF2": 3.57, "RPBE": 3.76, "ωB97M-V": 3.54}], "agreement": {"margin": 0.03, "all methods but RPBE": {"on_each_member's_sign": {"agree": 2, "disagree": 0}, "on_each_pair's_order": {"agree": 1, "disagree": 0}}, "all methods": {"on_each_member's_sign": {"agree": 2, "disagree": 0}, "on_each_pair's_order": {"agree": 1, "disagree": 0}}, "HSE06-D3(BJ) against r²SCAN+rVV10": {"on_each_member's_sign": {"agree": 2, "disagree": 0}, "on_each_pair's_order": {"agree": 1, "disagree": 0}, "mean_difference": -0.145, "mean_absolute_difference_as_percent_of_the_mean_size": 4.0, "mean_absolute_difference_in_changes_between_members_as_percent_of_their_mean_size": 83.3}, "rev-vdW-DF2 against r²SCAN+rVV10": {"on_each_member's_sign": {"agree": 2, "disagree": 0}, "on_each_pair's_order": {"agree": 1, "disagree": 0}, "mean_difference": -0.09, "mean_absolute_difference_as_percent_of_the_mean_size": 2.5, "mean_absolute_difference_in_changes_between_members_as_percent_of_their_mean_size": 66.7}, "ωB97M-V against r²SCAN+rVV10": {"on_each_member's_sign": {"agree": 2, "disagree": 0}, "on_each_pair's_order": {"agree": 1, "disagree": 0}, "mean_difference": -0.09, "mean_absolute_difference_as_percent_of_the_mean_size": 2.5, "mean_absolute_difference_in_changes_between_members_as_percent_of_their_mean_size": 33.3}, "RPBE against r²SCAN+rVV10": {"on_each_member's_sign": {"agree": 2, "disagree": 0}, "on_each_pair's_order": {"agree": 1, "disagree": 0}, "mean_difference": 0.055, "mean_absolute_difference_as_percent_of_the_mean_size": 1.8, "mean_absolute_difference_in_changes_between_members_as_percent_of_their_mean_size": 216.7}}}, {"quantity": "the energy for the atom to leave with its ligands, in eV", "methods_and_checks": ["A model of a step in thermal atomic layer etching. Materials and reagents are varied systematically, so this pair needn't be a known or workable etch. Each value is the energy of its equation's right side less the left, so a large positive one is a very unfavourable step. What isn't in square brackets is a gas. Each gas is the one written molecule, though some would condense or form dimers, as those of Al and Ga do strongly. Plane-wave PAW DFT, with no zero-point terms. Learned potentials proposed the structures, r²SCAN+rVV10 converged them, and any other method is a single point on those. RPBE has no dispersion term, so can put a state that dispersion binds, as it does a large adsorbed molecule, far too high. This sort missed our check against the temperatures at which chlorosilanes and TiCl₄ begin to etch fluoride powders, which tests only an order. Over 17 cases, the energy of an atom's whole removal from one flat face in r²SCAN+rVV10 put 28 of 38 like pairs (74%) in the measured order, where the mark was 75% and chance gives 50%. Those cases rest on seven slabs, and no other ligand or sort of surface was tested. With two or more ligands on the atom, one search alone can miss a far lower form. "], "members": [{"member": "1", "note": "[Mg with 1 CH₃] → [vacancy] + MgF(CH₃). By DFT, the surface with 1 CH₃ on its Mg atom and 1 F fewer is metastable by about 0.5 eV. In r²SCAN+rVV10 the vacancy can heal by 1.0 eV.", "r²SCAN+rVV10": 4.69, "HSE06-D3(BJ)": 4.45, "rev-vdW-DF2": 3.91, "RPBE": 2.72, "ωB97M-V": 4.42}, {"member": "2", "note": "[Mg with 2 CH₃] → [vacancy] + Mg(CH₃)₂. With 2 CH₃, a form with a ligand on a neighbouring atom may lie lower. In r²SCAN+rVV10 the vacancy can heal by 1.0 eV.", "r²SCAN+rVV10": 3.26, "HSE06-D3(BJ)": 3.04, "rev-vdW-DF2": 2.51, "RPBE": 1.08, "ωB97M-V": 3.04}], "agreement": {"margin": 0.03, "all methods but RPBE": {"on_each_member's_sign": {"agree": 2, "disagree": 0}, "on_each_pair's_order": {"agree": 1, "disagree": 0}}, "all methods": {"on_each_member's_sign": {"agree": 2, "disagree": 0}, "on_each_pair's_order": {"agree": 1, "disagree": 0}}, "HSE06-D3(BJ) against r²SCAN+rVV10": {"on_each_member's_sign": {"agree": 2, "disagree": 0}, "on_each_pair's_order": {"agree": 1, "disagree": 0}, "mean_difference": -0.23, "mean_absolute_difference_as_percent_of_the_mean_size": 5.8, "mean_absolute_difference_in_changes_between_members_as_percent_of_their_mean_size": 1.4}, "rev-vdW-DF2 against r²SCAN+rVV10": {"on_each_member's_sign": {"agree": 2, "disagree": 0}, "on_each_pair's_order": {"agree": 1, "disagree": 0}, "mean_difference": -0.765, "mean_absolute_difference_as_percent_of_the_mean_size": 19.2, "mean_absolute_difference_in_changes_between_members_as_percent_of_their_mean_size": 2.1}, "ωB97M-V against r²SCAN+rVV10": {"on_each_member's_sign": {"agree": 2, "disagree": 0}, "on_each_pair's_order": {"agree": 1, "disagree": 0}, "mean_difference": -0.245, "mean_absolute_difference_as_percent_of_the_mean_size": 6.2, "mean_absolute_difference_in_changes_between_members_as_percent_of_their_mean_size": 3.5}, "RPBE against r²SCAN+rVV10": {"on_each_member's_sign": {"agree": 2, "disagree": 0}, "on_each_pair's_order": {"agree": 1, "disagree": 0}, "mean_difference": -2.08, "mean_absolute_difference_as_percent_of_the_mean_size": 52.2, "mean_absolute_difference_in_changes_between_members_as_percent_of_their_mean_size": 14.7}}}, {"quantity": "the energy of the whole removal from this site, in eV", "methods_and_checks": ["A model of a step in thermal atomic layer etching. Materials and reagents are varied systematically, so this pair needn't be a known or workable etch. Each value is the energy of its equation's right side less the left, so a large positive one is a very unfavourable step. What isn't in square brackets is a gas. Each gas is the one written molecule, though some would condense or form dimers, as those of Al and Ga do strongly. Plane-wave PAW DFT, with no zero-point terms. Learned potentials proposed the structures, r²SCAN+rVV10 converged them, and any other method is a single point on those. RPBE has no dispersion term, so can put a state that dispersion binds, as it does a large adsorbed molecule, far too high. This sort missed our check against the temperatures at which chlorosilanes and TiCl₄ begin to etch fluoride powders, which tests only an order. Over 17 cases, the energy of an atom's whole removal from one flat face in r²SCAN+rVV10 put 28 of 38 like pairs (74%) in the measured order, where the mark was 75% and chance gives 50%. Those cases rest on seven slabs, and no other ligand or sort of surface was tested. With two or more ligands on the atom, one search alone can miss a far lower form. "], "members": [{"member": "1", "note": "[surface] + CH₄ → [vacancy] + MgF(CH₃) + HF. In r²SCAN+rVV10 the vacancy can heal by 1.0 eV.", "r²SCAN+rVV10": 8.26, "HSE06-D3(BJ)": 7.86, "rev-vdW-DF2": 7.38, "RPBE": 6.3, "ωB97M-V": 7.91}, {"member": "2", "note": "[surface] + 2 CH₄ → [vacancy] + Mg(CH₃)₂ + 2 HF. In r²SCAN+rVV10 the vacancy can heal by 1.0 eV.", "r²SCAN+rVV10": 10.48, "HSE06-D3(BJ)": 9.97, "rev-vdW-DF2": 9.55, "RPBE": 8.42, "ωB97M-V": 10.07}], "agreement": {"margin": 0.03, "all methods but RPBE": {"on_each_member's_sign": {"agree": 2, "disagree": 0}, "on_each_pair's_order": {"agree": 1, "disagree": 0}}, "all methods": {"on_each_member's_sign": {"agree": 2, "disagree": 0}, "on_each_pair's_order": {"agree": 1, "disagree": 0}}, "HSE06-D3(BJ) against r²SCAN+rVV10": {"on_each_member's_sign": {"agree": 2, "disagree": 0}, "on_each_pair's_order": {"agree": 1, "disagree": 0}, "mean_difference": -0.455, "mean_absolute_difference_as_percent_of_the_mean_size": 4.9, "mean_absolute_difference_in_changes_between_members_as_percent_of_their_mean_size": 5.0}, "rev-vdW-DF2 against r²SCAN+rVV10": {"on_each_member's_sign": {"agree": 2, "disagree": 0}, "on_each_pair's_order": {"agree": 1, "disagree": 0}, "mean_difference": -0.905, "mean_absolute_difference_as_percent_of_the_mean_size": 9.7, "mean_absolute_difference_in_changes_between_members_as_percent_of_their_mean_size": 2.3}, "ωB97M-V against r²SCAN+rVV10": {"on_each_member's_sign": {"agree": 2, "disagree": 0}, "on_each_pair's_order": {"agree": 1, "disagree": 0}, "mean_difference": -0.38, "mean_absolute_difference_as_percent_of_the_mean_size": 4.1, "mean_absolute_difference_in_changes_between_members_as_percent_of_their_mean_size": 2.7}, "RPBE against r²SCAN+rVV10": {"on_each_member's_sign": {"agree": 2, "disagree": 0}, "on_each_pair's_order": {"agree": 1, "disagree": 0}, "mean_difference": -2.01, "mean_absolute_difference_as_percent_of_the_mean_size": 21.5, "mean_absolute_difference_in_changes_between_members_as_percent_of_their_mean_size": 4.5}}}, {"quantity": "the energy of the whole removal from the bulk crystal, in eV", "methods_and_checks": ["A model of a step in thermal atomic layer etching. Materials and reagents are varied systematically, so this pair needn't be a known or workable etch. Each value is the energy of its equation's right side less the left, so a large positive one is a very unfavourable step. What isn't in square brackets is a gas. Each gas is the one written molecule, though some would condense or form dimers, as those of Al and Ga do strongly. Plane-wave PAW DFT, with no zero-point terms. Learned potentials proposed the structures, r²SCAN+rVV10 converged them, and any other method is a single point on those. RPBE has no dispersion term, so can put a state that dispersion binds, as it does a large adsorbed molecule, far too high. This sort missed our check against the temperatures at which chlorosilanes and TiCl₄ begin to etch fluoride powders, which tests only an order. Over 17 cases, the energy of an atom's whole removal from one flat face in r²SCAN+rVV10 put 28 of 38 like pairs (74%) in the measured order, where the mark was 75% and chance gives 50%. Those cases rest on seven slabs, and no other ligand or sort of surface was tested. With two or more ligands on the atom, one search alone can miss a far lower form. "], "members": [{"member": "1", "note": "[Mg's share of the crystal] + CH₄ → MgF(CH₃) + HF.", "r²SCAN+rVV10": 6.42, "HSE06-D3(BJ)": 6.15, "rev-vdW-DF2": 5.78, "RPBE": 4.96, "ωB97M-V": 6.14}, {"member": "2", "note": "[Mg's share of the crystal] + 2 CH₄ → Mg(CH₃)₂ + 2 HF.", "r²SCAN+rVV10": 8.64, "HSE06-D3(BJ)": 8.25, "rev-vdW-DF2": 7.94, "RPBE": 7.09, "ωB97M-V": 8.29}], "agreement": {"margin": 0.03, "all methods but RPBE": {"on_each_member's_sign": {"agree": 2, "disagree": 0}, "on_each_pair's_order": {"agree": 1, "disagree": 0}}, "all methods": {"on_each_member's_sign": {"agree": 2, "disagree": 0}, "on_each_pair's_order": {"agree": 1, "disagree": 0}}, "HSE06-D3(BJ) against r²SCAN+rVV10": {"on_each_member's_sign": {"agree": 2, "disagree": 0}, "on_each_pair's_order": {"agree": 1, "disagree": 0}, "mean_difference": -0.33, "mean_absolute_difference_as_percent_of_the_mean_size": 4.4, "mean_absolute_difference_in_changes_between_members_as_percent_of_their_mean_size": 5.4}, "rev-vdW-DF2 against r²SCAN+rVV10": {"on_each_member's_sign": {"agree": 2, "disagree": 0}, "on_each_pair's_order": {"agree": 1, "disagree": 0}, "mean_difference": -0.67, "mean_absolute_difference_as_percent_of_the_mean_size": 8.9, "mean_absolute_difference_in_changes_between_members_as_percent_of_their_mean_size": 2.7}, "ωB97M-V against r²SCAN+rVV10": {"on_each_member's_sign": {"agree": 2, "disagree": 0}, "on_each_pair's_order": {"agree": 1, "disagree": 0}, "mean_difference": -0.315, "mean_absolute_difference_as_percent_of_the_mean_size": 4.2, "mean_absolute_difference_in_changes_between_members_as_percent_of_their_mean_size": 3.2}, "RPBE against r²SCAN+rVV10": {"on_each_member's_sign": {"agree": 2, "disagree": 0}, "on_each_pair's_order": {"agree": 1, "disagree": 0}, "mean_difference": -1.51, "mean_absolute_difference_as_percent_of_the_mean_size": 20.0, "mean_absolute_difference_in_changes_between_members_as_percent_of_their_mean_size": 4.1}}}, {"quantity": "the energy to take up the last ligand from another reagent, in eV", "methods_and_checks": ["A model of a step in thermal atomic layer etching. Materials and reagents are varied systematically, so this pair needn't be a known or workable etch. Each value is the energy of its equation's right side less the left, so a large positive one is a very unfavourable step. What isn't in square brackets is a gas. Each gas is the one written molecule, though some would condense or form dimers, as those of Al and Ga do strongly. Plane-wave PAW DFT, with no zero-point terms. Learned potentials proposed the structures, r²SCAN+rVV10 converged them, and any other method is a single point on those. RPBE has no dispersion term, so can put a state that dispersion binds, as it does a large adsorbed molecule, far too high. This sort missed our check against the temperatures at which chlorosilanes and TiCl₄ begin to etch fluoride powders, which tests only an order. Over 17 cases, the energy of an atom's whole removal from one flat face in r²SCAN+rVV10 put 28 of 38 like pairs (74%) in the measured order, where the mark was 75% and chance gives 50%. Those cases rest on seven slabs, and no other ligand or sort of surface was tested. With two or more ligands on the atom, one search alone can miss a far lower form. "], "members": [{"member": "1", "note": "[surface] + Al(CH₃)₃ → [Mg with 1 CH₃] + AlF(CH₃)₂. By DFT, the surface with 1 CH₃ on its Mg atom and 1 F fewer is metastable by about 0.5 eV.", "r²SCAN+rVV10": 1.4, "HSE06-D3(BJ)": 1.37, "rev-vdW-DF2": 1.37, "RPBE": 1.51, "ωB97M-V": 1.38}, {"member": "2", "note": "[Mg with 1 CH₃] + Al(CH₃)₃ → [Mg with 2 CH₃] + AlF(CH₃)₂. With 2 CH₃, a form with a ligand on a neighbouring atom may lie lower. By DFT, the surface with 1 CH₃ on its Mg atom and 1 F fewer is metastable by about 0.5 eV.", "r²SCAN+rVV10": 1.47, "HSE06-D3(BJ)": 1.48, "rev-vdW-DF2": 1.46, "RPBE": 1.7, "ωB97M-V": 1.42}], "agreement": {"margin": 0.03, "all methods but RPBE": {"on_each_member's_sign": {"agree": 2, "disagree": 0}, "on_each_pair's_order": {"agree": 1, "disagree": 0}}, "all methods": {"on_each_member's_sign": {"agree": 2, "disagree": 0}, "on_each_pair's_order": {"agree": 1, "disagree": 0}}, "HSE06-D3(BJ) against r²SCAN+rVV10": {"on_each_member's_sign": {"agree": 2, "disagree": 0}, "on_each_pair's_order": {"agree": 1, "disagree": 0}, "mean_difference": -0.01, "mean_absolute_difference_as_percent_of_the_mean_size": 1.4, "mean_absolute_difference_in_changes_between_members_as_percent_of_their_mean_size": 57.1}, "rev-vdW-DF2 against r²SCAN+rVV10": {"on_each_member's_sign": {"agree": 2, "disagree": 0}, "on_each_pair's_order": {"agree": 1, "disagree": 0}, "mean_difference": -0.02, "mean_absolute_difference_as_percent_of_the_mean_size": 1.4, "mean_absolute_difference_in_changes_between_members_as_percent_of_their_mean_size": 28.6}, "ωB97M-V against r²SCAN+rVV10": {"on_each_member's_sign": {"agree": 2, "disagree": 0}, "on_each_pair's_order": {"agree": 1, "disagree": 0}, "mean_difference": -0.035, "mean_absolute_difference_as_percent_of_the_mean_size": 2.4, "mean_absolute_difference_in_changes_between_members_as_percent_of_their_mean_size": 42.9}, "RPBE against r²SCAN+rVV10": {"on_each_member's_sign": {"agree": 2, "disagree": 0}, "on_each_pair's_order": {"agree": 1, "disagree": 0}, "mean_difference": 0.17, "mean_absolute_difference_as_percent_of_the_mean_size": 11.8, "mean_absolute_difference_in_changes_between_members_as_percent_of_their_mean_size": 171.4}}}, {"quantity": "the energy of the whole removal from this site by that reagent, in eV", "methods_and_checks": ["A model of a step in thermal atomic layer etching. Materials and reagents are varied systematically, so this pair needn't be a known or workable etch. Each value is the energy of its equation's right side less the left, so a large positive one is a very unfavourable step. What isn't in square brackets is a gas. Each gas is the one written molecule, though some would condense or form dimers, as those of Al and Ga do strongly. Plane-wave PAW DFT, with no zero-point terms. Learned potentials proposed the structures, r²SCAN+rVV10 converged them, and any other method is a single point on those. RPBE has no dispersion term, so can put a state that dispersion binds, as it does a large adsorbed molecule, far too high. This sort missed our check against the temperatures at which chlorosilanes and TiCl₄ begin to etch fluoride powders, which tests only an order. Over 17 cases, the energy of an atom's whole removal from one flat face in r²SCAN+rVV10 put 28 of 38 like pairs (74%) in the measured order, where the mark was 75% and chance gives 50%. Those cases rest on seven slabs, and no other ligand or sort of surface was tested. With two or more ligands on the atom, one search alone can miss a far lower form. "], "members": [{"member": "1", "note": "[surface] + Al(CH₃)₃ → [vacancy] + MgF(CH₃) + AlF(CH₃)₂. In r²SCAN+rVV10 the vacancy can heal by 1.0 eV.", "r²SCAN+rVV10": 6.09, "HSE06-D3(BJ)": 5.83, "rev-vdW-DF2": 5.28, "RPBE": 4.24, "ωB97M-V": 5.8}, {"member": "2", "note": "[surface] + 2 Al(CH₃)₃ → [vacancy] + Mg(CH₃)₂ + 2 AlF(CH₃)₂. In r²SCAN+rVV10 the vacancy can heal by 1.0 eV.", "r²SCAN+rVV10": 6.14, "HSE06-D3(BJ)": 5.89, "rev-vdW-DF2": 5.34, "RPBE": 4.3, "ωB97M-V": 5.84}], "agreement": {"margin": 0.03, "all methods but RPBE": {"on_each_member's_sign": {"agree": 2, "disagree": 0}, "on_each_pair's_order": {"agree": 1, "disagree": 0}}, "all methods": {"on_each_member's_sign": {"agree": 2, "disagree": 0}, "on_each_pair's_order": {"agree": 1, "disagree": 0}}, "HSE06-D3(BJ) against r²SCAN+rVV10": {"on_each_member's_sign": {"agree": 2, "disagree": 0}, "on_each_pair's_order": {"agree": 1, "disagree": 0}, "mean_difference": -0.255, "mean_absolute_difference_as_percent_of_the_mean_size": 4.2, "mean_absolute_difference_in_changes_between_members_as_percent_of_their_mean_size": 20.0}, "rev-vdW-DF2 against r²SCAN+rVV10": {"on_each_member's_sign": {"agree": 2, "disagree": 0}, "on_each_pair's_order": {"agree": 1, "disagree": 0}, "mean_difference": -0.805, "mean_absolute_difference_as_percent_of_the_mean_size": 13.2, "mean_absolute_difference_in_changes_between_members_as_percent_of_their_mean_size": 20.0}, "ωB97M-V against r²SCAN+rVV10": {"on_each_member's_sign": {"agree": 2, "disagree": 0}, "on_each_pair's_order": {"agree": 1, "disagree": 0}, "mean_difference": -0.295, "mean_absolute_difference_as_percent_of_the_mean_size": 4.8, "mean_absolute_difference_in_changes_between_members_as_percent_of_their_mean_size": 20.0}, "RPBE against r²SCAN+rVV10": {"on_each_member's_sign": {"agree": 2, "disagree": 0}, "on_each_pair's_order": {"agree": 1, "disagree": 0}, "mean_difference": -1.84, "mean_absolute_difference_as_percent_of_the_mean_size": 30.2, "mean_absolute_difference_in_changes_between_members_as_percent_of_their_mean_size": 20.0}}}]}